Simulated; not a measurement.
{"formula": "Ca2Au4ZnSn3", "space_group": "P-4m2", "property": "electric field gradients and quadrupole couplings", "method": {"name": "r²SCAN", "program": "dft", "known_error": "These runs use's own PAW data, which differ from the ground state's."}, "notes": ["The gradients are for atoms at rest. Vzz is the tensor's principal value of largest size. A coupling is the size of eQVzz/h, for the isotope's tabulated quadrupole moment Q (Stone, IAEA, INDC(NDS)-0833, 2021). A site's number counts its element's sites in the structure's order.", "Spin–orbit coupling is left out, which can move the gradients at and beside Au and Sn. In our tests it moved some heavy elements' by next to nothing, and Bi's in Bi₂Se₃ by over half."], "caution": "Some of these results are doubtful; see the notes after them.", "values": {"sites": {"Ca": {"Vzz_1e21_V_per_m2": 0.92, "asymmetry": 0.37, "isotope": "43Ca", "quadrupole_coupling_size_MHz": 0.906, "highest_NQR_line_MHz": 0.191}, "Au1": {"Vzz_1e21_V_per_m2": -5.99, "asymmetry": 0.0, "Vzz_axis": "along c", "isotope": "197Au", "quadrupole_coupling_size_MHz": 79.3, "highest_NQR_line_MHz": 39.6}, "Au2": {"Vzz_1e21_V_per_m2": -4.47, "asymmetry": 0.0, "Vzz_axis": "along c", "isotope": "197Au", "quadrupole_coupling_size_MHz": 59.1, "highest_NQR_line_MHz": 29.6}, "Au3": {"Vzz_1e21_V_per_m2": 11.8, "asymmetry": 0.18, "Vzz_axis": "at right angles to c", "isotope": "197Au", "quadrupole_coupling_size_MHz": 156, "highest_NQR_line_MHz": 78.5}, "Zn": {"Vzz_1e21_V_per_m2": -0.03}, "Sn1": {"Vzz_1e21_V_per_m2": -2.5, "asymmetry": 0.0}, "Sn2": {"Vzz_1e21_V_per_m2": -0.81, "asymmetry": 0.61}}}, "structure": {"cell": {"a": 4.494, "c": 11.403}, "sites": [["Ca", "2g", 0, 0.5, 0.2481], ["Au", "1a", 0, 0, 0], ["Au", "1b", 0.5, 0.5, 0], ["Au", "2g", 0, 0.5, 0.6305], ["Zn", "1c", 0.5, 0.5, 0.5], ["Sn", "1d", 0, 0, 0.5], ["Sn", "2g", 0, 0.5, 0.8622]], "relaxed_in": "r²SCAN", "starting_structure": "a calculated one from the Alexandria database"}, "ground_state": {"method": "r²SCAN", "program": "dft", "energy_above_hull_meV_per_atom": 47, "magnetic_order": "none"}, "notes_on_the_results": {"notes": ["At Au2, a coarser mesh of k-points changes the gradient by 6%.", "By Löwdin's projections in the DFT code, Au1's d orbitals hold 9.67 electrons, and dxy + dx²−y² − (dxz + dyz)/2 − dz² is +0.03, with z along the axis of Vzz; Au2's d orbitals hold 9.67 electrons, and dxy + dx²−y² − (dxz + dyz)/2 − dz² is +0.03, with z along the axis of Vzz; Au3's d orbitals hold 9.66 electrons, and dxy + dx²−y² − (dxz + dyz)/2 − dz² is −0.03, with z along the axis of Vzz. These counts move charge from anions to cations, so they compare only between sites with like neighbours, and to about 0.03 electron. A positive imbalance makes Vzz more positive, but uneven p orbitals, which aren't counted, often outweigh it.", "The gradient at Au1, Au2 and Au3 is less sure than the known error says. Those of linear gold(I) were 11 to 38% too small, and those of square-planar gold(III) up to 1.9 mm/s off, most of all where the measured one is near zero.", "At Ca, Zn, Sn1 and Sn2, a coarser mesh of k-points may change the gradient by up to a quarter, or by 0.04 × 10²¹ V/m² where it is small.", "At Zn the asymmetry comes out as 0.00, and 67Zn's coupling and highest NQR line as 0.081 and 0.024 MHz. Only Vzz is given as a value, and it shows only that the gradient is near zero, since in a metal so small a one may be mostly the k-mesh's noise."]}, "run_times": {"this_property": ["r²SCAN single point with electric field gradients (10 atoms, 1,620 k-points): 56 s on 4 vCPUs (AMD EPYC).", "r²SCAN single point with electric field gradients on a coarser k-mesh as a check (10 atoms, 784 k-points): 2.1 min on 4 vCPUs (Intel Xeon).", "r²SCAN single point (10 atoms, 384 k-points): 45 s on 4 vCPUs (AMD EPYC).", "Together these used 15 vCPU-minutes."]}}